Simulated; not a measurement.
{"formula": "InAlN2", "space_group": "Pna2_1", "property": "Seebeck coefficient against doping and temperature", "of": {"carriers": "electrons"}, "method": {"name": "Boltzmann equation at a constant relaxation time, on r²SCAN's bands with spin–orbit coupling", "program": "The DFT code and BoltzTraP2 26.3.1"}, "notes": ["BoltzTraP2 interpolated the bands from 138 k-points that symmetry leaves distinct, and misses further points near the edges by about 1 meV.", "Each mass is that of one parabolic band with as many electrons and the same conductivity or Seebeck coefficient.", "The values without an axis are for grains of all orientations side by side.", "While one sign of carrier conducts, the coefficient depends on how the relaxation time changes with energy, and not on its length. The second set of values has scattering in proportion to the density of states, which in doped crystals missed measurements by more, nearly always falling short, and sometimes had the wrong sign.", "The highest power factor is sought among the dopings of 10¹⁷ to 10²¹ per cm³ that give the coefficient the carriers' own sign, and leave the Fermi level within 0.5 eV of the gap.", "Doping only moves the Fermi level in the static crystal's bands, which is crude at 10²¹ per cm³. Phonon drag and polarons are left out, and whether the crystal can be so doped or so heated isn't calculated.", "The remaining notes are on the crystal's structure and ground state.", "The gap in r²SCAN is typically 20 to 30% too narrow, by our tests."], "caution": "Some of these results are doubtful; see the notes after them.", "values": {"net_doping_per_cm3": [1e+18, 1e+19, 1e+20, 1e+21], "seebeck_coefficient_microvolt_per_K": {"300 K": [-299, -125, -34, null], "600 K": [-390, -202, -67, null], "900 K": [-446, -253, -97, null]}, "seebeck_coefficient_with_scattering_by_density_of_states_microvolt_per_K": {"300 K": [-248, -87, -15, null], "600 K": [-336, -152, -32, null], "900 K": [-388, -198, -51, null]}, "seebeck_coefficient_by_axis_microvolt_per_K": {"a": {"300 K": [-299, -125, -33, null], "600 K": [-390, -201, -66, null], "900 K": [-445, -253, -96, null]}, "b": {"300 K": [-299, -126, -34, null], "600 K": [-391, -202, -67, null], "900 K": [-447, -254, -98, null]}, "c": {"300 K": [-299, -125, -34, null], "600 K": [-390, -202, -67, null], "900 K": [-446, -253, -97, null]}}, "conductivity_over_relaxation_time_1e18_per_ohm_m_s": {"300 K": [0.12, 1.2, 9.8, null], "600 K": [0.12, 1.1, 9.6, null], "900 K": [0.11, 1.1, 9.3, null]}, "conductivity_over_relaxation_time_by_axis_1e18_per_ohm_m_s": {"a": {"300 K": [0.11, 1.1, 9.0, null], "600 K": [0.11, 1.1, 8.8, null], "900 K": [0.1, 0.99, 8.6, null]}, "b": {"300 K": [0.13, 1.2, 10, null], "600 K": [0.12, 1.2, 9.9, null], "900 K": [0.11, 1.1, 9.6, null]}, "c": {"300 K": [0.13, 1.3, 10, null], "600 K": [0.12, 1.2, 10, null], "900 K": [0.12, 1.1, 9.8, null]}}, "fermi_level_above_the_conduction_band_bottom_eV": {"300 K": [-0.02, 0.07, 0.31, null], "600 K": [-0.1, 0.04, 0.3, null], "900 K": [-0.21, -0.01, 0.29, null]}, "conductivity_mass_in_electron_masses": {"300 K": [0.23, 0.24, 0.29, null], "600 K": [0.24, 0.25, 0.29, null], "900 K": [0.26, 0.26, 0.3, null]}, "seebeck_mass_in_electron_masses": {"300 K": [0.22, 0.22, 0.24, null], "600 K": [0.22, 0.23, 0.25, null], "900 K": [0.23, 0.23, 0.25, null]}, "highest_power_factor_over_relaxation_time_1e10_W_per_m_K2_s": {"300 K": 1.9, "600 K": 5.2, "900 K": 9.3}, "doping_at_that_power_factor_per_cm3": {"300 K": 9e+18, "600 K": 3e+19, "900 K": 5e+19}, "seebeck_coefficient_at_that_power_factor_microvolt_per_K": {"300 K": -130, "600 K": -135, "900 K": -136}, "gap_of_these_bands_eV": 2.04}, "structure": {"cell": {"a": 5.714, "b": 6.646, "c": 5.359}, "sites": [["In", "4a", 0.0908, 0.1235, 0], ["Al", "4a", 0.0761, 0.6256, 0.0028], ["N", "4a", 0.0596, 0.6032, 0.3545], ["N", "4a", 0.1042, 0.147, 0.4061]], "relaxed_in": "r²SCAN", "starting_structure": "a calculated one from the Materials Project"}, "ground_state": {"method": "r²SCAN", "program": "dft", "energy_above_hull_meV_per_atom": 14, "magnetic_order": "none"}, "notes_on_the_results": {"notes": ["The bands have a gap of 2.04 eV, against a gap of 2.04 eV without spin–orbit coupling.", "Within 0.3 eV of their bottom, the conduction bands have minima at Γ (one valley).", "A null Seebeck coefficient at one doping is where the Fermi level would lie over 0.5 eV beyond the gap, which wasn't calculated."], "on_the_method": {"known_error": "In our only tests with gaps over 1 eV in r²SCAN, on three oxides and TiCoSb, whose gaps reach 2.2 eV, it fell short of all 14 measured coefficients, typically by a third."}}, "run_times": {"this_property": ["r²SCAN+SOC single point with band energies, 3 runs (16 atoms, 48 k-points): from 20 s (bands at 29 k-points) to 31 s (bands at 84 k-points) on 16 vCPUs (AMD EPYC), summing to 78 s.", "BoltzTraP2, band interpolation and Boltzmann transport (16 atoms, 20 bands, 138 irreducible k-points): 8 s on 4 vCPUs (AMD EPYC).", "BoltzTraP2, band interpolation and search for valleys (16 atoms, 20 bands, 138 irreducible k-points): 4 s on 4 vCPUs (AMD EPYC).", "Together these used 22 vCPU-minutes."]}}